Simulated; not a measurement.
{"formula": "Tl2MnVF6", "space_group": "Fm-3m", "property": "magnetic ground state among collinear orders", "method": {"name": "r²SCAN+U (U = 1.7 eV on Mn and 1 eV on V)", "program": "dft", "known_error": "On oxides and halides with a U in our tests, it told rightly whether a magnet has a net moment or is an antiferromagnet in 158 of 184, missed measured ordered moments by 0.3 μB on average, and gave an order to 10 of 11 that really have none. Its competing phases and elements may have used any of our builds. Put on one zero, their energies agreed within 0.13 meV per atom in nine of ten, but about one magnetic run in fifty ended in another state."}, "notes": ["The moments are spins alone, and a site's is that within a sphere whose radius is about 0.4 of its atom's shortest bond.", "The values with spin–orbit coupling rest on a further run, with no atom moved and the spins started along c. All the others leave it out.", "In our tests on five chlorides and bromides, the gap in r²SCAN with a U was up to 1.5 eV too narrow. We have tested no fluoride, whose gap may be several eV too narrow.", "With spin–orbit coupling a gap in r²SCAN+U is usually too narrow, so it needn't be nearer the real one than the gap without."], "caution": "Some of these results are doubtful; see the notes after them.", "values": {"magnetic_order": "ferrimagnetic", "kind_of_order_is_decided_in_this_method": false, "net_moment_μB_per_formula_unit": 2.0, "magnetisation_T": 0.16, "site_moments_μB": {"Mn": 4.27, "V": -2.26}, "with_spin_orbit": {"sizes_of_spin_moments_μB": {"Mn": 4.27, "V": 2.26}, "net_spin_moment_μB_per_formula_unit": 2.0}, "without_it_on_the_same_k_points": {"sizes_of_spin_moments_μB": {"Mn": 4.27, "V": 2.26}, "net_spin_moment_μB_per_formula_unit": 2.0}, "list_of_orders": [{"order": "spins opposed in half of the Mn–V pairs at 4.22 Å", "energy_meV_per_magnetic_atom": -0.4}, {"order": "the ground state's order (spins opposed in all of the Mn–V pairs at 4.22 Å)", "energy_meV_per_magnetic_atom": -0.4}, {"order": "spins opposed in 2/3 of the Mn–V pairs at 4.22 Å", "energy_meV_per_magnetic_atom": -0.2}, {"order": "spins opposed in 1/3 of the Mn–V pairs at 4.22 Å", "energy_meV_per_magnetic_atom": -0.1}, {"order": "parallel spins", "energy_meV_per_magnetic_atom": 0}]}, "structure": {"cell": {"a": 8.434}, "sites": [["Tl", "8c", 0.25, 0.25, 0.25], ["Mn", "4a", 0, 0, 0], ["V", "4b", 0.5, 0.5, 0.5], ["F", "24e", 0.2517, 0, 0]], "relaxed_in": "r²SCAN+U (U = 1.7 eV on Mn and 1 eV on V)", "starting_structure": "a calculated one from the Alexandria database"}, "ground_state": {"method": "r²SCAN+U", "program": "dft", "energy_above_hull_meV_per_atom": 2}, "notes_on_the_results": {"notes": ["By their coarse meshes of k-points, the list's energies can be several meV off.", "The lowest orders that were compared lie within 1 meV per magnetic atom of each other, so in this method the crystal would order only below about 10 K, if at all, unless other pairs of spins couple more strongly.", "The magnetic order is undecided, since the lowest states are too close to rank with confidence. One of them has opposed spins and no net moment, and the values are for another. Spins are opposed in all of the Mn–V pairs at 4.22 Å and in none of the Mn–Mn pairs at 5.96 Å. The pairs that F bridges at over 140° are Mn–F–V at 4.22 Å (180°), all opposed.", "This is the lowest state found from six collinear starts. The list's distances and energies, per Mn or V atom, are from rougher runs with fewer k-points, on the structure relaxed from parallel spins. With the two compared states relaxed and with the full k-points, this state lies 0.7 meV per Mn or V atom below parallel spins. The order that is lowest in the list ends 0.2 meV per Mn or V atom above this one. In the rougher runs, an opposed order at −0.4 meV per Mn or V atom has a gap in r²SCAN+U that is 0.11 eV wider than parallel spins'. The list leaves out further states, from −0.1 up."]}}